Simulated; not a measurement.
{"formula": "SrTiO3", "space_group": "Pm-3m", "property": "the elastic constants, and the bulk, shear and Young's moduli", "method": {"name": "small strains, starting from the crystal as relaxed in vdW-DF3-opt2", "program": "VASP 6.6.1", "run_in": "vdW-DF3-opt2", "as_run": ["VASP strained the relaxed crystal, in vdW-DF3-opt2."], "in_general": "The cell is strained slightly along each independent direction, its atoms are relaxed, and the elastic constants are read from the stresses, in the ground state's own method and magnetic order. The moduli are Hill's means for a dense polycrystal at 0 K. They say how a perfect crystal gives at first, and nothing of when it yields or breaks. Our DFT code, VASP or ABINIT gives the forces and stresses, and our own scripts fit the constants to them. Outside our DFT code they also relax the atoms, and they correct VASP's stress for its cutoff."}, "notes": ["VASP strained the relaxed crystal, in vdW-DF3-opt2."], "values": {"bulk_modulus_in_GPa": 182, "shear_modulus_in_GPa": 117, "Young's_modulus_in_GPa": 290}, "structure": {"cell": {"a": 3.907}, "sites": [["Sr", "1a", 0, 0, 0], ["Ti", "1b", 0.5, 0.5, 0.5], ["O", "3c", 0, 0.5, 0.5]], "relaxed_in": "vdW-DF3-opt2", "starting_structure": "a measured one from the Crystallography Open Database"}, "notes_on_the_results": {"notes": ["Elastic constants in GPa (atoms relaxed under strains of about 1%): C₁₁ = 342, C₁₂ = 102, C₄₄ = 115.", "A polycrystal, by Hill's mean: bulk modulus 182 GPa, shear modulus 117 GPa, Young's modulus 290 GPa, Poisson's ratio 0.23."]}, "run_times": {"this_calculation": ["The learned potential PET-OMat, finite-difference Hessian to precondition DFT's relaxation, 2 runs (5 atoms): 1 s each on 4 vCPUs (AMD EPYC).", "VASP, vdW-DF3-opt2 relaxation in a fixed cell for the elastic constants, 2 runs (5 atoms, 500 k-points, 1 step): 50 to 79 s each on 16 vCPUs.", "Together these used 35 vCPU-minutes."]}}